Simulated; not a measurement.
{"formula": "BaMg7Ag5", "space_group": "Imm2", "property": "electric field gradients and quadrupole couplings", "method": {"name": "r²SCAN", "program": "dft", "known_error": "In our tests on 74 crystals, 83 quadrupole couplings of various elements lay typically 10% from the measured ones, and within 25% four times in five, though small ones can be far off."}, "notes": ["The gradients are for atoms at rest. Vzz is the tensor's principal value of largest size. A coupling is the size of eQVzz/h, for the isotope's tabulated quadrupole moment Q (Stone, IAEA, INDC(NDS)-0833, 2021). A site's number counts its element's sites in the structure's order."], "caution": "Some of these results are doubtful; see the notes after them.", "structure": {"cell": {"a": 5.641, "b": 10.081, "c": 9.903}, "sites": [["Ba", "2a", 0, 0, 0], ["Mg", "2a", 0, 0, 0.3404], ["Mg", "2a", 0, 0, 0.6418], ["Mg", "2b", 0, 0.5, 0.2614], ["Mg", "4d", 0, 0.2835, 0.4937], ["Mg", "4d", 0, 0.3513, 0.9774], ["Ag", "2b", 0, 0.5, 0.7144], ["Ag", "8e", 0.2494, 0.2548, 0.2396]], "relaxed_in": "r²SCAN", "starting_structure": "a calculated one from the Alexandria database"}, "values": {"sites": {"Ba": {"Vzz_1e21_V_per_m2": 3.29, "asymmetry": 0.59, "isotope": "137Ba", "quadrupole_coupling_size_MHz": 18.8, "highest_NQR_line_MHz": 9.9}, "Mg1": {"Vzz_1e21_V_per_m2": 0.93, "asymmetry": 0.5, "Vzz_axis": "along c (towards a neighbouring Mg)", "isotope": "25Mg", "quadrupole_coupling_size_MHz": 4.49, "highest_NQR_line_MHz": 1.29}, "Mg2": {"Vzz_1e21_V_per_m2": -0.73, "asymmetry": 0.82, "Vzz_axis": "along b", "isotope": "25Mg", "quadrupole_coupling_size_MHz": 3.51, "highest_NQR_line_MHz": 0.957}, "Mg3": {"Vzz_1e21_V_per_m2": -1.21, "asymmetry": 0.64, "Vzz_axis": "along b", "isotope": "25Mg", "quadrupole_coupling_size_MHz": 5.82, "highest_NQR_line_MHz": 1.63}, "Mg4": {"Vzz_1e21_V_per_m2": -1.2, "asymmetry": 0.33, "Vzz_axis": "along c", "isotope": "25Mg", "quadrupole_coupling_size_MHz": 5.79, "highest_NQR_line_MHz": 1.7}, "Mg5": {"Vzz_1e21_V_per_m2": -0.5, "asymmetry": 0.31, "Vzz_axis": "along c", "isotope": "25Mg", "quadrupole_coupling_size_MHz": 2.4, "highest_NQR_line_MHz": 0.706}, "Ag1": {"Vzz_1e21_V_per_m2": -6.94, "asymmetry": 0.06}, "Ag2": {"Vzz_1e21_V_per_m2": -4.45, "asymmetry": 0.65}}}, "ground_state": {"method": "r²SCAN", "program": "dft", "energy_above_hull_meV_per_atom": 57, "magnetic_order": "none"}, "notes_on_the_results": {"notes": ["At Ba, Ag1 and Ag2, a coarser mesh of k-points may change the gradient by up to a quarter, or by 0.04 × 10²¹ V/m² where it is small.", "Where the asymmetry is near 1, Vzz's sign and axis say little."]}, "run_times": {"this_property": ["r²SCAN single point with electric field gradients, 2 runs (13 atoms): 19 s (320 k-points) and 57 s (768 k-points) on 16 vCPUs (Intel Xeon)."]}}